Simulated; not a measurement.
{"formula": "Ra3CoO5", "space_group": "I4/mcm", "property": "orbital make-up of the electronic states", "method": {"name": "r²SCAN+U (U = 2.3 eV on Co), with Löwdin's projections of the states", "program": "our DFT code", "known_error": "In our tests on eleven compounds of Cr to Ni, VASP's U, which acts on other orbitals than our DFT code's, gave the d states 1 to 9 points more of the valence edge, in one made the lowest empty state another band's, and moved the d states' centre up by up to 0.4 eV and the anion's p down by up to 0.6 in the five where those were compared, while another choice of orbitals often changes a share by 10 to 60% of itself."}, "notes": ["Our DFT code projects the states on free atoms' orbitals, made orthogonal by Löwdin's method, and our own script averages over energy, so counts and shares are approximate.", "A shell's centre is the mean energy of the middle 80% of its filled states, over all its element's atoms, and its marks are the means around their 10% and 90% points. Its count includes its share of the bonds, so a formally empty shell has one too.", "What a shell has below the lowest energy that is counted, as in the 2s bands of N, O and F, is left out, so its count can be short.", "Energies are from the valence-band top, and states are counted down to −12 eV. A shell may have gaps between its marks, so its centre is a mean and needn't be a level. Weight in a distant band can pull a mark far out, and the centre too.", "The U lowers the filled states of the shell that it acts on and raises the empty ones, so these figures depend on its size.", "The shares of the highest filled and the lowest empty state are means over any states that are degenerate with them. Those within 0.3 eV can differ, since a flatter band nearby can outweigh that state.", "The rest of the states lies in shells that aren't named, such as most elements' outer s, or in no orbital, as between the atoms. Most metals' empty p shells aren't projected on, so their neighbours' counts and shares take in part of that weight.", "The empty d shell of Ra is projected on for the shares, and not for the counts.", "The d shell of Ra is wide enough to take in part of the neighbours' states, so its weight in the filled states can be too high.", "The values leave out spin–orbit coupling.", "The remaining notes are on the crystal's structure and ground state.", "One compound that might be among its lowest competing phases, Ra₈Co₇O₂₁ (structure by analogy, space group Fdd2, with 72 atoms in its primitive cell), went uncalculated, so the energy above the hull may be too low.", "Nearly all the compounds of Ra from which the hull is built are copies of like elements' compounds, so a missing competing phase is likelier than usual.", "In our tests on oxides, the gap in r²SCAN with a U missed measured ones by 0.5 eV on average, and was about as often too wide as too narrow.", "With spin–orbit coupling a gap in r²SCAN+U is usually too narrow, so it needn't be nearer the real one than the gap without.", "r²SCAN+U can choose the wrong magnetic order, or give one to a crystal that really has none."], "caution": "The crystal's structure or ground state is in some doubt; see the notes after the results.", "values": {"filled_shells": {"Co 3d": {"electrons_per_atom": 6.7, "centre_eV": -5.79, "lower_mark_eV": -7.2, "upper_mark_eV": -2.1}, "O 2p": {"electrons_per_atom": 5.2, "centre_eV": -2.36, "lower_mark_eV": -4.8, "upper_mark_eV": -0.7}}, "shares_within_0.3_eV_of_the_valence_band_top_percent": {"O 2p": 86, "Ra 6d": 5, "the rest": 9}, "shares_within_0.3_eV_of_the_conduction_band_bottom_percent": {"Co 3d": 68, "O 2p": 27, "Ra 6d": 3, "the rest": 2}, "shares_of_the_highest_filled_state_percent": {"O 2p": 88, "Ra 6d": 3, "the rest": 9}, "shares_of_the_lowest_empty_state_percent": {"Co 3d": 73, "O 2p": 19, "Ra 6d": 6, "the rest": 2}}, "structure": {"cell": {"a": 7.521, "c": 11.842}, "sites": [["Ra", "4a", 0, 0, 0.25], ["Ra", "8h", 0.1776, 0.6776, 0], ["Co", "4b", 0, 0.5, 0.25], ["O", "4c", 0, 0, 0], ["O", "16l", 0.1348, 0.6348, 0.3415]], "relaxed_in": "r²SCAN+U (U = 2.3 eV on Co)", "starting_structure": "a guess, made by putting other elements into another crystal's structure, with its cell estimated from like compounds, by learned potentials and a fit to DFT's volumes"}, "ground_state": {"method": "r²SCAN+U", "program": "our DFT code", "energy_above_hull_meV_per_atom": 0, "magnetic_order": "antiferromagnetic"}, "notes_on_the_results": {"notes": ["The remaining notes are on the crystal's structure and ground state.", "The ground state's band edges weren't searched for again with spin–orbit coupling, so its gap with that may be too wide."]}, "run_times": {"this_property": ["Our DFT code, r²SCAN+U single point with density of states, 2 runs (36 atoms, 48 k-points, 320-point k-mesh for the density of states, spin-polarised): 91 s to 2.7 min each on 16 vCPUs.", "Of these, the runs added for the analysis of the shells (methods run: r²SCAN+U) used 24 vCPU-minutes.", "Of these, the runs added for the analysis of the band edges (methods run: r²SCAN+U) used 43 vCPU-minutes.", "A calculation may also rest on runs that weren't added for it."]}}